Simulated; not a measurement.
{"formula": "C38H32Cl4Si2", "space_group": "P-1", "property": "effective masses", "method": {"name": "r²SCAN+rVV10 without spin–orbit coupling or phonons, as the bare bands' conductivity masses, averaged over each edge's carriers at 300 K", "program": "The DFT code and BoltzTraP2 26.3.1", "known_error": "We have no test on crystals of molecules, whose masses depend strongly on the functional, and whose real carriers often hop as small polarons."}, "notes": ["A carrier's mass is the harmonic mean over directions.", "The distance to the next band is the least at one k-point, among the states within 0.1 eV of the edge.", "Values are capped at 50 mₑ. A heavier mass is only rough, and the interpolation's noise can make it far too light.", "Coordinates of k are in the reciprocal axes of the conventional cell.", "The remaining notes are on the crystal's structure and ground state.", "In a crystal of molecules, the gap in r²SCAN+rVV10 was typically 35 to 45% narrower than by G₀W₀ in our tests."], "values": {"electron_mass_mₑ": 1.7, "electron_masses_by_direction_mₑ": {"at 3° from [1−10]": 1.0, "at 20° from [110]": 1.4, "normal to the ab plane": 39}, "electron_density_of_states_mass_mₑ": 2.1, "effective_density_of_conduction_states_at_300_K_per_cm3": 7.8e+19, "conduction_bottom_at": "zone-boundary point k = (0, 0.5, −0.5)", "distance_to_the_next_conduction_band_eV": 0.56, "hole_mass_mₑ": 2.1, "hole_masses_by_direction_mₑ": {"at 15° from b": 0.81, "at 21° from the normal to the bc plane": 5.8, "normal to the ab plane": "over 50"}, "hole_density_of_states_mass_mₑ": 4.9, "effective_density_of_valence_states_at_300_K_per_cm3": 2.7e+20, "valence_top_at": "zone-boundary point k = (0.5, −0.5, 0.5)", "distance_to_the_next_valence_band_eV": 0.11}, "structure": {"cell": {"a": 7.49, "b": 9.922, "c": 12.606, "alpha": 111.08, "beta": 99.19, "gamma": 102.47}, "sites": [["Si", "2i", 0.118, 0.2587, 0.03], ["C", "2i", 0.0166, 0.0869, 0.7646], ["C", "2i", 0.0234, 0.9667, 0.3624], ["C", "2i", 0.0557, 0.1407, 0.8714], ["C", "2i", 0.0893, 0.2318, 0.3658], ["C", "2i", 0.097, 0.1384, 0.4249], ["C", "2i", 0.105, 0.7549, 0.9203], ["C", "2i", 0.1511, 0.388, 0.4287], ["C", "2i", 0.1667, 0.1986, 0.5473], ["C", "2i", 0.169, 0.902, 0.41], ["C", "2i", 0.1775, 0.0925, 0.6066], ["C", "2i", 0.2172, 0.4508, 0.5505], ["C", "2i", 0.2224, 0.3553, 0.6082], ["C", "2i", 0.2227, 0.7835, 0.3379], ["C", "2i", 0.2294, 0.4542, 0.0438], ["C", "2i", 0.2391, 0.9635, 0.5325], ["C", "2i", 0.2909, 0.198, 0.1123], ["C", "2i", 0.3465, 0.7234, 0.3877], ["C", "2i", 0.3597, 0.8988, 0.5801], ["C", "2i", 0.4146, 0.7799, 0.509], ["H", "2i", 0.034, 0.1817, 0.2711], ["H", "2i", 0.0812, 0.6693, 0.8314], ["H", "2i", 0.1447, 0.462, 0.3835], ["H", "2i", 0.1617, 0.8659, 0.9199], ["H", "2i", 0.1395, 0.4845, -0.0155], ["H", "2i", 0.1673, 0.7391, 0.2434], ["H", "2i", 0.2139, 0.7375, 0.9786], ["H", "2i", 0.2271, 0.0878, 0.1119], ["H", "2i", 0.2612, 0.5722, 0.6009], ["H", "2i", 0.2583, 0.5388, 0.1336], ["H", "2i", 0.2807, 0.1532, 0.6918], ["H", "2i", 0.3447, 0.2792, 0.2044], ["H", "2i", 0.3642, 0.46, 0.0202], ["H", "2i", 0.3907, 0.6318, 0.332], ["H", "2i", 0.4129, 0.1919, 0.0753], ["H", "2i", 0.4897, 0.2666, 0.4511], ["Cl", "2i", 0.2977, 0.4364, 0.7612], ["Cl", "2i", 0.4415, 0.9628, 0.7318]], "relaxed_in": "r²SCAN+rVV10", "starting_structure": "a measured one from the Crystallography Open Database"}, "ground_state": {"method": "r²SCAN+rVV10", "program": "dft", "energy_above_hull_meV_per_atom": 235, "magnetic_order": "none"}, "notes_on_the_results": {"notes": ["Holes, whose edge lies at the zone-boundary point k = (0.5, −0.5, 0.5): 0.81 mₑ at 15° from b, 5.84 at 21° from the normal to the bc plane and over 17000 normal to the ab plane, with a harmonic mean of 2.15. Their density-of-states mass, with all bands and valleys, is 4.89 mₑ. At the edge's own wavevector, the next band lies 0.31 eV lower. Among the states within 0.1 eV of the edge, that vertical distance falls to about 0.11 eV."]}, "run_times": {"this_property": ["r²SCAN+rVV10 single point with band energies, 6 runs (76 atoms, 12 k-points): from 9 s (bands at 1 k-point) to 1.9 min (bands at 288 k-points) on 16 vCPUs, summing to 6.4 min.", "BoltzTraP2, band interpolation and Boltzmann transport (76 atoms, 6 bands, 549 irreducible k-points): 3 s on 4 vCPUs (Intel Xeon).", "Together these used 1.7 vCPU-hours."]}}